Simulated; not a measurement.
{"formula": "Pb2Y2O7", "space_group": "Fd-3m", "property": "refractive index and optical absorption", "method": {"name": "r²SCAN by independent particles, moved to HSE06's gap, without excitons, local fields, phonons or spin–orbit coupling", "program": "dft", "known_error": "In our tests on 54 crystals with direct gaps over 1.2 eV, it missed the refractive index measured below the gap by 3% on average, while Abbe numbers were about a quarter too high, and absorption near the edge was often only half the measured."}, "notes": ["If p, d or f levels of Pb form a band edge, spin–orbit coupling mixes them, which can brighten a weak or forbidden transition, though not one that parity forbids.", "The onsets share the error of HSE06's gap. In our tests on 150 semiconductors to which it gave 1 to 4 eV, HSE06 missed the measured gap by 0.3 eV on average, and was up to about 1 eV too narrow in ionic ones.", "The remaining notes are on the crystal's structure and ground state.", "The gap in r²SCAN is typically 20 to 30% too narrow, by our tests."], "caution": "Some of these results are doubtful; see the notes after them.", "structure": {"origin_choice": 2, "cell": {"a": 10.664}, "sites": [["Pb", "16c", 0, 0, 0], ["Y", "16d", 0.5, 0.5, 0.5], ["O", "8b", 0.375, 0.375, 0.375], ["O", "48f", 0.3477, 0.125, 0.125]], "relaxed_in": "r²SCAN", "starting_structure": "a calculated one from the Materials Project"}, "values": {"refractive_index_at_long_wavelengths": 2.15, "electronic_permittivity": 4.64, "refractive_index_at_589_nm": 2.25, "abbe_number": null, "onset_of_direct_absorption_at_1_per_μm_eV": 3.1, "onset_above_band_gap_eV": 0.78, "onset_of_direct_absorption_at_10_per_μm_eV": 3.55, "direct_absorption_at_589_nm_per_μm": 0, "efficiency_of_an_ideal_solar_cell_0.5_μm_thick_by_direct_absorption_percent": 2.7}, "ground_state": {"method": "r²SCAN", "program": "dft", "energy_above_hull_meV_per_atom": 0, "magnetic_order": "none"}, "notes_on_the_results": {"notes": ["Every transition is moved up by 0.80 eV, which makes the least direct gap 2.32 eV, as in HSE06. That is also its band gap.", "The transition across r²SCAN's least direct gap, at Γ, is forbidden or nearly so: its Kane energy 2|p|²/m is under 0.01 eV. The first transition at that point whose mean Kane energy is 1 eV or more lies 0.78 eV higher.", "Direct absorption that is under 1 per μm, but can still matter in a thick piece, begins at the least direct gap of 2.32 eV.", "Up to 9 eV, the mean ε₂, smoothed by 0.1 eV, has 5 peaks, of which the lowest in energy and the most prominent are 3.7 at 4.2 eV, 3.0 at 4.9 eV, 4.1 at 6.9 eV and 5.5 at 7.6 eV.", "The index rises by 0.0878 from 656 to 486 nm, for an Abbe number of 14.2, which doesn't count, since the crystal absorbs at or near those wavelengths.", "Sunlight (AM1.5G) offers 8.7 mA/cm² above the band gap of 2.32 eV, of which a film 500 nm thick on a mirror, with no reflection at its front, absorbs 1.5. With only the radiative loss of a perfect absorber with that gap, a film's efficiency would be 2.7%."]}, "run_times": {"this_property": ["HSE06 single point with band energies (22 atoms, 3×3×3 k-mesh, bands at 3 k-points): 24 s on 16 vCPUs (AMD EPYC).", "r²SCAN single point with independent-particle optics (22 atoms, 4×4×4 k-mesh, 178 bands, k·p interpolation between the k-points): 81 s on 4 vCPUs (Intel Xeon).", "r²SCAN single point with independent-particle optics (22 atoms, 4×4×4 k-mesh, 1 k-point for the optics, 52 empty bands): 20 s on 4 vCPUs (Intel Xeon).", "Together these used 13 vCPU-minutes."]}}